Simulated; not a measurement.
{"formula": "Ga4SiO8", "space_group": "C2/m", "property": "point defect", "of": {"defect": "F on O's site", "site": ["O", "4i", 0.1523, 0, 0.2066]}, "method": {"name": "r²SCAN supercell at one k-point, searched from several starting structures in PBEsol, corrected for its size, and set against HSE06's band edges", "program": "VASP 6.6.1, with our DFT code for the band edges and the permittivity, and pydefect 0.10.1 for the correction"}, "notes": ["The remaining notes are on the crystal's structure and ground state.", "The gap in r²SCAN is typically 20 to 30% too narrow, by our tests."], "caution": "Some of these results are doubtful; see the notes after them.", "structure": {"cell": {"a": 12.291, "b": 2.942, "c": 9.311, "beta": 126.2}, "sites": [["Ga", "4i", 0.2435, 0, 0.6434], ["Ga", "4i", 0.461, 0, 0.2774], ["Si", "2a", 0, 0, 0], ["O", "4i", 0.1156, 0, 0.7031], ["O", "4i", 0.1523, 0, 0.2066], ["O", "4i", 0.3544, 0, 0.5367], ["O", "4i", 0.4447, 0, 0.0681]], "relaxed_in": "r²SCAN", "starting_structure": "a calculated one from the Alexandria database"}, "values": {"host_band_gap_eV": 4.59, "stable_charges": [1, 0], "transition_levels": [{"charges": "+1/0", "above_valence_band_eV": 4.55, "below_conduction_band_eV": 0.04, "kind": "shallow donor"}], "formation_energy_with_fermi_level_at_valence_band_top_eV": {"+1": -2.69, "0": 1.87}, "formation_energy_with_fermi_level_in_mid_gap_eV": -0.39, "growth_for_these_energies": {"favours_the_defect": "most", "chemical_potentials_from_elements_at_0_K_eV": {"F": -3.87, "O": -3.36}, "in_equilibrium_with": ["the phases into which the crystal would decompose, in its place", "solid Ga₂O₃ from the Materials Project", "solid SiO₂ from the Materials Project", "solid GaO from our own calculations", "solid Ga₂SiO₄F₂ (structure by analogy)"]}}, "ground_state": {"method": "r²SCAN", "program": "our DFT code", "energy_above_hull_meV_per_atom": 65, "magnetic_order": "none"}, "notes_on_the_results": {"notes": ["Charges from +1 to −1 were calculated, in a supercell of 78 atoms whose images lie 9.6 Å apart. There, at one mean-value k-point, away from Γ, VASP relaxed twelve defect structures with PBEsol, and then, with r²SCAN, the best at each charge that the defect held. A relaxation stops, often at its first step in the second functional, once it is predicted to gain under 4 meV more in the first or 8 meV in the second, and that gain is counted. One that runs out of steps may have up to 50 meV left. The size correction (after Kumagai and Oba) uses a static permittivity of 8.8 to 12.5 by axis. Of three sites it is on the one that is lowest at a charge of +1, by 0.20 and 0.53 eV in PBEsol. Its other charges were started only there, and on another site its levels may differ. Of the four sites that O has, only three were calculated.", "Aligned by the mean electrostatic potential, HSE06's valence-band top lies 0.88 eV below r²SCAN's, and its conduction-band bottom 0.33 eV above r²SCAN's, whose gap is 3.38 eV with the supercell's settings. Unless it is said below, a deep level stays put while those edges move, so its depth changes by that edge's shift.", "The level (+1/0) is shallow: no deeper state of its electron was found by a search that began in PBEsol, and a hydrogen-like model with a calculated band mass of 0.32 free-electron masses binds it by roughly 0.04 eV.", "At a charge of +1, it has 1 Si at 1.86 Å and 2 Ga at 2.05 Å, where O had 1 Si at 1.72 Å and 2 Ga at 1.91 Å.", "These energies put the crystal 65 meV per atom above its competing phases of other formulas, so it is taken as level with them, which narrows the chemical potentials' range or fixes them.", "At a charge of −1 the extra electrons spread widely from each of the search's usual starting structures that settled in PBEsol, whose conduction band lies too low. So four distorted starting structures were relaxed again at a k-point where that band lies 0.95 eV higher. None gave a settled structure with those electrons localised in the gap. A DX centre isn't ruled out.", "F₂ and O₂ are taken as no richer than at 1000 K and 1 bar, and all else is at 0 K. With the Fermi level less than 2.69 eV above the valence-band top its energy is below zero, so it would form until it had pushed the Fermi level back. No growth is in equilibrium with so unstable a crystal. Its own atoms' chemical potentials are on average 0.07 eV higher than those that are used, and one element's may be many times that, which would shift the formation energies, but not the levels.", "Only the nearest neighbours are listed, so longer bonds may be left out. HSE06 often makes so wide a gap too narrow, by a few tenths of an eV or, in the widest, by over 2 eV, so levels may lie further from one edge or both than is given, and one just inside the true gap may be missed. The edges' error also passes into the formation energies of charged states, and of those with a shallow or localised carrier."], "on_the_method": {"known_error": "Twenty donors' levels were 0.15 eV from measured ones on average, but the seven deeper than 0.1 eV were 0.4 off and the worst 1.4; formation energies were 0.5 eV off for Schottky and Frenkel pairs, nearly all in halides, and a like calculation of neutral oxygen vacancies was 0.8 eV off."}}, "run_times": {"this_property": ["Our DFT code, r²SCAN single point (13 atoms, 81 k-points): 6 s on 4 vCPUs (AMD EPYC).", "Our DFT code, HSE06 single point with band energies (13 atoms, 48 k-points, bands at 1 k-point): 34 s on 16 vCPUs (AMD EPYC).", "Our DFT code, r²SCAN single point with band energies (13 atoms, 144 k-points, bands at 4 k-points): 9 s on 4 vCPUs (AMD EPYC).", "Our DFT code, r²SCAN DFPT Γ-point phonons, permittivity and Born charges with their ground state (13 atoms, 81 k-points, further k-points of its own for the field's response): 24 s on 16 vCPUs (AMD EPYC).", "pydefect, finite-size charge corrections, 12 runs: 2 to 3 s each on 4 vCPUs (AMD EPYC), summing to 26 s.", "Its runs, timed or not, include those on the perfect crystal, and any on an element, but not those behind its hull of competing phases."]}}